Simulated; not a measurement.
{"formula": "Cu3Mn(PO4)4", "space_group": "Pm", "property": "magnetic ground state among collinear orders", "method": {"name": "r²SCAN+U (U = 3 eV on Cu and 1.7 eV on Mn)", "program": "dft", "known_error": "On oxides and halides with a U in our tests, it told rightly whether a magnet has a net moment or is an antiferromagnet in 158 of 184, missed measured ordered moments by 0.3 μB on average, and gave an order to 10 of 11 that really have none. Its competing phases and elements may have used any of our builds. Put on one zero, their energies agreed within 0.13 meV per atom in nine of ten, but about one magnetic run in fifty ended in another state."}, "notes": ["The moments are spins alone, and a site's is that within a sphere whose radius is about 0.4 of its atom's shortest bond.", "A label such as Cu1 counts that element's sites, in the structure's order.", "In our tests on ten oxides and oxychlorides of divalent Cu, the gap in r²SCAN with a U missed measured ones by 0.4 eV on average, and was from 1.0 too narrow to 0.4 too wide.", "Where Cu is beyond divalent, the gap and the moments can be false: r²SCAN with a U gave both to LaCuO₃, whose films are paramagnetic metals (Wang et al., arXiv:2504.07369, 2025)."], "caution": "Some of these results are doubtful; see the notes after them.", "structure": {"cell": {"a": 4.693, "b": 5.702, "c": 9.595, "beta": 90.88}, "sites": [["Cu", "1a", 0, 0, 0], ["Cu", "1a", 0.3664, 0, 0.501], ["Cu", "1b", 0.5034, 0.5, 0.9581], ["Mn", "1b", 0.8896, 0.5, 0.4519], ["P", "1a", 0.5484, 0, 0.8171], ["P", "1a", 0.8468, 0, 0.3129], ["P", "1b", 0.0568, 0.5, 0.1397], ["P", "1b", 0.3217, 0.5, 0.6355], ["O", "1a", 0.1664, 0, 0.3317], ["O", "1a", 0.2305, 0, 0.8401], ["O", "1a", 0.6033, 0, 0.6626], ["O", "1a", 0.7658, 0, 0.1587], ["O", "1b", 0.1276, 0.5, 0.2968], ["O", "1b", 0.2766, 0.5, 0.7904], ["O", "1b", 0.6375, 0.5, 0.6032], ["O", "1b", 0.7376, 0.5, 0.1205], ["O", "2c", 0.2113, 0.2924, 0.0655], ["O", "2c", 0.1525, 0.2978, 0.5599], ["O", "2c", 0.7104, 0.2081, 0.8917], ["O", "2c", 0.7035, 0.2168, 0.3862]], "relaxed_in": "r²SCAN+U (U = 3 eV on Cu and 1.7 eV on Mn)", "starting_structure": "a calculated one from the Materials Project"}, "values": {"magnetic_order": "ferrimagnetic", "kind_of_order_is_decided_in_this_method": false, "net_moment_μB_per_formula_unit": 4.0, "magnetisation_T": 0.18, "site_moments_μB": {"Cu1": 0.95, "Cu2": 0.72, "Cu3": -0.94, "Mn": 2.71, "O1": 0.05, "O2": 0.09, "O3": 0.06, "O4": 0.06, "O6": -0.06, "O8": -0.1, "O9": -0.08, "O11": 0.09}, "list_of_orders": [{"order": "spins opposed in all of the Cu2–Mn pairs at 3.66 Å, all of the Cu1–Cu3 pairs at 3.71 Å, all of the Cu3–Mn pairs at 5.04 Å and none of the Cu1–Cu2 pairs at 5.09 Å", "energy_meV_per_magnetic_atom": -25}, {"order": "parallel spins on Cu2 and Mn with Cu3 opposed", "energy_meV_per_magnetic_atom": -24}, {"order": "spins opposed in none of the Cu2–Mn pairs at 3.66 Å, all of the Cu1–Cu3 pairs at 3.71 Å, none of the Cu3–Mn pairs at 5.04 Å and none of the Cu1–Cu2 pairs at 5.09 Å", "energy_meV_per_magnetic_atom": -21}, {"order": "Cu opposed to Mn (spins opposed in all of the Cu2–Mn pairs at 3.66 Å, none of the Cu1–Cu3 pairs at 3.71 Å, all of the Cu3–Mn pairs at 5.04 Å and none of the Cu1–Cu2 pairs at 5.09 Å)", "energy_meV_per_magnetic_atom": -1.7}, {"order": "parallel spins", "energy_meV_per_magnetic_atom": 0}]}, "ground_state": {"method": "r²SCAN+U", "program": "dft", "energy_above_hull_meV_per_atom": 112}, "notes_on_the_results": {"notes": ["By their coarse meshes of k-points, the list's energies can be several meV off.", "The magnetic order is undecided, since the lowest states are too close to rank with confidence. One of them has opposed spins and no net moment, and the values are for another. Spins are parallel out to 3.65 Å, and opposed in all of the Cu1–Cu3 pairs at 3.70 Å and in all at 3.73 Å.", "No state is clearly lower than this one, of those found from 50 collinear starts. The list's distances and energies, per Cu or Mn atom, are from rougher runs with fewer k-points, on the structure relaxed from parallel spins. With the two compared states relaxed and with the full k-points, the best other state lies 0.5 meV per Cu or Mn atom lower. That is so slight that the state that parallel spins led to is shown by convention. The list leaves out further states, from −20 up.", "The electrons with a U may settle in several states, and this is the lowest that a search found in this cell."]}}